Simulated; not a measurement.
{"formula": "Sr6Y2Ga4O15", "space_group": "C2", "property": "point defect", "of": {"defect": "interstitial H"}, "method": {"name": "HSE06 supercell at one k-point, with the atoms held where r²SCAN left them after a search in PBEsol, and corrected for its size", "program": "VASP 6.6.1, with our DFT code for the band gap and the permittivities, and pydefect 0.10.1 for the correction", "known_error": "Hydrogen's levels were 0.09 eV from measured ones on average in eight semiconductors, though in wide gaps it came out deep where a shallow state is also seen."}, "notes": ["Charges from +1 to −1 were calculated, in a supercell of 81 atoms whose images lie 9.7 Å apart. There, at one mean-value k-point, away from Γ, VASP relaxed eleven defect structures with PBEsol, and then, with r²SCAN, the best at each charge that the defect held. A relaxation stops, often at its first step in the second functional, once it is predicted to gain under 4 meV more in the first or 8 meV in the second, and that gain is counted. One that runs out of steps may have up to 50 meV left. The size correction (after Kumagai and Oba) uses a static permittivity of 14 to 26 by axis.", "Only its likeliest places were calculated, so a lower one may have been missed. Only the nearest neighbours are listed, so longer bonds may be left out.", "The remaining notes are on the crystal's structure and ground state.", "The gap in r²SCAN is typically 20 to 30% too narrow, by our tests."], "caution": "Some of these results are doubtful; see the notes after them.", "values": {"host_band_gap_eV": 5.23, "stable_charges": [1, -1], "transition_levels": [{"charges": "+1/-1", "above_valence_band_eV": 3.84, "below_conduction_band_eV": 1.39}]}, "structure": {"cell": {"a": 17.705, "b": 5.808, "c": 7.825, "beta": 90.61}, "sites": [["Sr", "2a", 0, 0, 0], ["Sr", "2b", 0, 0.9406, 0.5], ["Sr", "4c", 0.1581, 0.5839, 0.97], ["Sr", "4c", 0.1764, 0.562, 0.503], ["Y", "4c", 0.1569, 0.0553, 0.2458], ["Ga", "4c", 0.0124, 0.51, 0.2348], ["Ga", "4c", 0.1898, 0.0695, 0.7585], ["O", "2a", 0, 0.5402, 0], ["O", "4c", 0.0404, 0.2116, 0.2696], ["O", "4c", 0.0738, 0.6372, 0.6862], ["O", "4c", 0.0919, 0.718, 0.2659], ["O", "4c", 0.1356, 0.0378, 0.9558], ["O", "4c", 0.1631, 0.0563, 0.5302], ["O", "4c", 0.2331, 0.3515, 0.2222], ["O", "4c", 0.2378, 0.3517, 0.7705]], "relaxed_in": "r²SCAN", "starting_structure": "a guess, made by putting other elements into another crystal's structure, and relaxing or resizing it with learned potentials"}, "ground_state": {"method": "r²SCAN", "program": "our DFT code", "energy_above_hull_meV_per_atom": 0, "magnetic_order": "none"}, "notes_on_the_results": {"notes": ["VASP then ran HSE06 on four of the defect's structures and on the perfect cell, with the atoms held. Those are the states that were stable in r²SCAN or might become so, and the hybrid hasn't tested any other charge. The valence-band top is the perfect cell's highest level, moved by r²SCAN's step from its k-point to the true top, and the gap of 5.2 eV is HSE06's by our DFT code.", "As the Fermi level rises through the gap, the defect's charge goes from +1 to −1. (+1/−1) lies 3.84 eV above the valence-band top and 1.39 eV below the conduction-band bottom. It takes more than one electron at once (negative U), and there the charge 0 lies 1.11 eV higher.", "Counting from the valence-band top, the study from r²SCAN's energies, in the same gap, has (+1/−1) at 3.69 eV.", "At a charge of +1, it has 1 O at 0.98 Å. At a charge of −1, it has 2 Ga at 1.92 to 2.02 Å and 2 Sr at 2.64 to 2.78 Å.", "At a charge of −1 at least one starting structure didn't settle, or rearranged the whole cell, and is left out.", "HSE06 often makes so wide a gap too narrow, by a few tenths of an eV or, in the widest, by over 2 eV, so levels may lie further from one edge or both than is given, and one just inside the true gap may be missed."]}, "run_times": {"this_property": ["Our DFT code, r²SCAN single point (27 atoms, 24 k-points): 29 s on 4 vCPUs (AMD EPYC).", "Our DFT code, HSE06 single point with band energies (27 atoms, 15 k-points, bands at 2 k-points): 1.8 min on 16 vCPUs (AMD EPYC).", "Our DFT code, r²SCAN single point with band energies (27 atoms, 50 k-points, bands at 4 k-points): 13 s on 16 vCPUs (AMD EPYC).", "Our DFT code, r²SCAN DFPT Γ-point phonons, permittivity and Born charges with their ground state (27 atoms, 24 k-points, further k-points of its own for the field's response): 2.1 min on 16 vCPUs (AMD EPYC).", "pydefect, finite-size charge corrections, 19 runs: 2 to 4 s each on 4 vCPUs, summing to 52 s.", "Its runs, timed or not, include those on the perfect crystal, and the semilocal search for the defect's structures."]}}